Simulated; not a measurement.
{"formula": "Ti6VBi", "space_group": "Amm2", "property": "magnetic ground state among collinear orders", "method": {"name": "r²SCAN", "program": "dft", "known_error": "On metals of V to Ni other than oxides and halides in our tests, it told rightly whether a magnet has a net moment or is an antiferromagnet in 82 of 96, made strong magnets' net moments 14% too large on average, and gave moments to 13 of 22 that have no magnetic order. Its competing phases and elements may have used any of our builds. Put on one zero, their energies agreed within 0.13 meV per atom in nine of ten, but about one magnetic run in fifty ended in another state."}, "notes": ["The moments are spins alone, and a site's is that within a sphere whose radius is about 0.4 of its atom's shortest bond.", "A label such as Ti1 counts that element's sites, in the structure's order.", "The values with spin–orbit coupling rest on a further run, with no atom moved and the spins started along c. All the others leave it out.", "Plain r²SCAN's moments in the antiferromagnetic metals that we tested were about right where the measured ones are large, but 1 to 2 μB too high where those are about 2 μB or less. Plain r²SCAN also gives moments, small or large, to many metals that have no magnetic order."], "caution": "Some of these results are doubtful; see the notes after them.", "values": {"magnetic_order": "antiferromagnetic", "kind_of_order_is_decided_in_this_method": true, "net_moment_μB_per_formula_unit": 0.0, "site_moments_μB": {"Ti1": [1.1, -1.1], "Ti2": [1.15, -1.15], "Ti3": [0.42, -0.42], "Ti4": [0.62, -0.62], "V": [1.96, -1.96], "Bi": [0.04, -0.04]}, "with_spin_orbit": {"sizes_of_spin_moments_μB": {"Ti": {"from": 0.42, "to": 1.15}, "V": 1.96}}, "without_it_on_the_same_k_points": {"sizes_of_spin_moments_μB": {"Ti": {"from": 0.42, "to": 1.15}, "V": 1.96}}, "list_of_orders": [{"order": "the ground state's order (spins opposed in all of the Ti4–V pairs at 2.74 Å, all of the Ti2–Ti4 pairs at 2.85 Å, none at 2.93 Å, all of the Ti1–Ti2 pairs at 3.11 Å and all of the Ti2–V pairs at 3.40 Å)", "energy_meV_per_magnetic_atom": -20}, {"order": "spins opposed in all of the Ti4–V pairs at 2.74 Å, all of the Ti2–Ti4 pairs at 2.85 Å, all at 2.93 Å, all of the Ti1–Ti2 pairs at 3.11 Å and none of the Ti2–V pairs at 3.40 Å (0.2 to 1.0 μB on Ti)", "energy_meV_per_magnetic_atom": 0}, {"order": "spins opposed in half of the Ti4–V pairs at 2.74 Å, all of the Ti2–Ti4 pairs at 2.85 Å, half at 2.93 Å, all of the Ti1–Ti2 pairs at 3.11 Å and all of the Ti2–V pairs at 3.40 Å (0.3 to 0.9 μB on Ti)", "energy_meV_per_magnetic_atom": 24}]}, "structure": {"cell": {"a": 4.657, "b": 6.501, "c": 9.512}, "sites": [["Ti", "2a", 0, 0, 0], ["Ti", "2b", 0.5, 0, 0.2416], ["Ti", "4d", 0, 0.2291, 0.2444], ["Ti", "4e", 0.5, 0.2291, 0.5023], ["V", "2a", 0, 0, 0.4879], ["Bi", "2b", 0.5, 0, 0.7627]], "relaxed_in": "r²SCAN", "starting_structure": "a calculated one from the Alexandria database"}, "ground_state": {"method": "r²SCAN", "program": "dft", "energy_above_hull_meV_per_atom": 53}, "notes_on_the_results": {"notes": ["By their coarse meshes of k-points, the list's energies can be several meV off.", "Spins are opposed in all of the Ti1–V pairs at 3.25 Å and in all of the Ti1–Ti2 pairs at 3.27 Å. The spins form alternating (012) layers, 1.9 Å apart.", "This is the lowest state found from 18 collinear starts. The list's distances and energies, per magnetic atom, are from rougher runs with fewer k-points, on the structure relaxed from parallel spins. With the two compared states relaxed and with the full k-points, this state lies 36 meV per magnetic atom below the state that parallel spins led to. Some spins of a parallel start turned over by themselves, so there is no relaxed parallel state to compare with. The list leaves out further states, from +33 up. The atoms that count as magnetic here are 1/3 of the Ti and all of the V."]}}